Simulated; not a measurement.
{"formula": "Pb2Cm2O7", "space_group": "Fd-3m", "property": "electric field gradients and quadrupole couplings", "method": {"name": "r²SCAN", "program": "dft", "known_error": "In our tests on 74 crystals, none a known magnet or with a U, 83 quadrupole couplings lay typically 10% from the measured ones, but small ones can be far off, and in four salts with nearly degenerate d orbitals Fe's Mössbauer splittings were mostly 1.6 to 3 times too large."}, "notes": ["The gradients are for atoms at rest. Vzz is the tensor's principal value of largest size. A coupling is the size of eQVzz/h, for the isotope's tabulated quadrupole moment Q (Stone, IAEA, INDC(NDS)-0833, 2021). A site's number counts its element's sites in the structure's order.", "Spin–orbit coupling is left out, which can move the gradients at and beside Pb and Cm. In our tests it moved some heavy elements' by next to nothing, and Bi's in Bi₂Se₃ by over half.", "We haven't compared a gradient at Pb with measurement, so the known error doesn't cover it.", "The gradients are those of the magnetic state, whose order, uneven filling of the orbitals or slight distortion can give a site a gradient or an asymmetry that the structure's symmetry forbids. Where it makes a site's atoms differ, the largest is given. An NQR line leaves out the hyperfine field of that order, which would split it.", "The remaining notes are on the crystal's structure and ground state.", "Nearly all the compounds of Cm from which the hull is built are copies of like elements' compounds, so a missing competing phase is likelier than usual.", "The ground state's two gaps alone don't show whether spin–orbit coupling has inverted the bands.", "With spin–orbit coupling a gap in r²SCAN is usually too narrow, unless the bands are inverted, so it needn't be nearer the real one than the gap without.", "r²SCAN can choose the wrong magnetic order, or give one to a crystal that really has none."], "structure": {"origin_choice": 2, "cell": {"a": 10.855}, "sites": [["Pb", "16c", 0, 0, 0], ["Cm", "16d", 0.5, 0.5, 0.5], ["O", "8b", 0.375, 0.375, 0.375], ["O", "48f", 0.3431, 0.125, 0.125]], "relaxed_in": "r²SCAN", "starting_structure": "a guess, made by putting other elements into another crystal's structure, with its cell estimated from like compounds, by learned potentials and a fit to DFT's volumes"}, "values": {"sites": {"Pb": {"Vzz_1e21_V_per_m2": 23.7, "asymmetry": 0.0}, "Cm": {"Vzz_1e21_V_per_m2": null}, "O1": {"Vzz_1e21_V_per_m2": 0.012, "asymmetry": 0.0, "Vzz_axis": "along ⟨100⟩", "isotope": "17O", "quadrupole_coupling_size_MHz": 0.0074, "highest_NQR_line_MHz": 0.0022}, "O2": {"Vzz_1e21_V_per_m2": -6.95, "asymmetry": 0.46, "Vzz_axis": "along ⟨110⟩", "isotope": "17O", "quadrupole_coupling_size_MHz": 4.3, "highest_NQR_line_MHz": 1.24}}}, "ground_state": {"method": "r²SCAN", "program": "dft", "energy_above_hull_meV_per_atom": 0, "magnetic_order": "antiferromagnetic"}, "notes_on_the_results": {"notes": ["In 10²¹ V/m², Vzz comes out as −31.1 (asymmetry 0.00) at Cm. That isn't given as a value, since the f shell may be partly filled, and this calculation can't be relied on for which of its orbitals are filled.", "By Löwdin's projections, O1's p orbital along the axis of Vzz holds 1.64 electrons, and the two across it 1.64 each on average; O2's p orbital along the axis of Vzz holds 1.77 electrons, and the two across it 1.60 each on average. These counts move charge from anions to cations, so they compare only between sites with like neighbours, and to about 0.03 electron. In our tests an imbalance of under 0.2 electron followed the gradient poorly.", "The structure's symmetry would allow no gradient at O1, but the magnetic order, or a distortion too slight to be shown, breaks that symmetry.", "The remaining notes are on the crystal's structure and ground state.", "At its size, the gap in r²SCAN is typically 20 to 40% too narrow, by our tests, and can be under half the real one."]}, "run_times": {"this_property": ["r²SCAN single point with electric field gradients (22 atoms, 5×5×5 k-mesh, spin-polarised): 37 s on 16 vCPUs (Intel Xeon).", "r²SCAN single point (22 atoms, 5×5×5 k-mesh, spin-polarised): 44 s on 16 vCPUs (Intel Xeon).", "Together these used 22 vCPU-minutes."]}}